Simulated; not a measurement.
{"formula": "PbUF6", "space_group": "Fm-3m", "property": "band gap", "method": {"name": "HSE06, without phonons or spin–orbit coupling", "program": "dft", "known_error": "We have no test on such magnets, and in our tests on four magnetic dioxides of actinides HSE06 missed the measured gap by 0.3 eV on average."}, "notes": ["The least direct gap is taken within one spin.", "Spin–orbit coupling, which is left out, may narrow this gap.", "In our tests on 186 insulators with lead, it took 0.3 eV off the gap in the median, and up to 1.4.", "The remaining notes are on the crystal's structure and ground state.", "The ground state's moments on uranium are the spins alone, without the orbital moments that spin–orbit coupling brings. The real moments on uranium, and their order, may be quite different, or they may vanish.", "An order of f orbitals can distort a crystal far more here than it really does.", "r²SCAN+U can choose the wrong magnetic order, or give one to a crystal that really has none."], "caution": "Some of these results are doubtful; see the notes after them.", "values": {"band_gap_eV": 3.59, "gap_type": "indirect, but nearly direct", "valence_top_at": "L", "conduction_bottom_at": "X", "least_direct_gap_eV": 3.61, "least_direct_gap_at": "X", "band_gap_with_spin_orbit_eV": null, "sizes_of_the_largest_moments_within_atomic_spheres_μB": {"U": 1.67}}, "structure": {"cell": {"a": 9.288}, "sites": [["Pb", "4a", 0, 0, 0], ["U", "4b", 0.5, 0.5, 0.5], ["F", "24e", 0.2643, 0, 0]], "relaxed_in": "r²SCAN+U (U = 1 eV on uranium)", "starting_structure": "a calculated one, made by putting other elements into a structure from the Materials Project or the Crystallography Open Database and relaxing it with the learned potential PET-OMat"}, "ground_state": {"method": "r²SCAN+U", "program": "dft", "energy_above_hull_meV_per_atom": 99, "band_gap_eV": 2.13, "band_gap_with_spin_orbit_eV": 1.75, "magnetic_order": "ferromagnetic", "kind_of_order_is_decided_in_this_method": false}, "notes_on_the_results": {"notes": ["Both edges belong to the majority spin.", "HSE06's state is the lower of two that were found with the d or f orbitals filled differently, by 114 meV per atom.", "HSE06 with spin–orbit coupling isn't set up here for magnets. The change that the coupling makes in r²SCAN+U would leave a gap of 3.20 eV, but what it does to this partly filled shell there needn't hold in HSE06.", "The remaining notes are on the crystal's structure and ground state.", "The crystal lies 99 meV per atom above another structure of this formula, one built by analogy with a form of PbZrF₆, in space group Cmme.", "The magnetic order is undecided, since the lowest states are too close to rank with confidence.", "The gap depends on the order: in r²SCAN+U and on the same k-points, another state, with opposed spins and no net moment, has a gap that is 0.08 eV wider.", "An order of the f orbitals strains the crystal by up to 2.1% and shifts atoms by up to 0.01 Å, which is averaged out in the structure that is given."]}, "run_times": {"this_property": ["HSE06 single point with band energies, 2 runs (8 atoms, 50 k-points, bands at 2 k-points, spin-polarised): 64 to 77 s each on 16 vCPUs.", "PBEsol+U single point, 2 runs (8 atoms, 16 k-points, spin-polarised): 6 to 7 s each on 4 vCPUs (Intel Xeon).", "PBEsol+U search for the lowest filling of the orbitals (8 atoms, 16 k-points, spin-polarised, light settings): 22 s on 4 vCPUs (Intel Xeon).", "Together these used 40 vCPU-minutes."]}}